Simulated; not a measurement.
{"series": "A molecule breaks one of a surface atom's bonds (the etchant: HF; the proton's relay: none; the surface: amorphous SiO₂ with 4.1 OH per nm²; the site: 1; the atom's end groups at first: (OH); the kind of bond: one to the solid; the earlier steps' gas: H₂O)", "what_changes": "the number of earlier steps on that atom", "about": "These values are gathered from the members' own records, and the series may have further members that aren't given here. A pair of members is compared in the methods that have both. The methods disagree on it if two put it in opposite orders, each by more than any stated margin, and it's otherwise too close to tell if one is within that margin. Signs are counted likewise. A percentage is null where the mean size is within the margin. Agreement between methods doesn't show that they're right.", "quantities": [{"quantity": "the barrier from the lowest earlier minimum on the surface to the saddle, in eV", "methods_and_checks": ["Plane-wave PAW DFT on slabs in VASP 6.6.1, with no zero-point terms. A learned potential proposed the structures, r²SCAN+rVV10 converged them, and any other method is a single point on those. Where 17 saddles from the same search were set against experiments, mostly for small molecules on silicon and metals, r²SCAN+rVV10's energy from the gas was off by 0.38 eV on average (70% of their mean size), and too low in 16. Against seven measured activation energies of eliminations from silanes, halodisilanes and germanes in the gas, r²SCAN+rVV10 with zero-point terms was off by 0.18 eV on average (8%), and missed our mark on the changes between like reactions (0.28 eV off, or about 100% of their mean size). On those molecules ωB97M-V (7%) and CCSD(T) (5%) met our marks. The highest step of one atom's removal didn't predict the measured activation energies of eight whole etches of Si and SiO₂, and missed our mark. Three of those, all by halogens or their atoms, had a stage for which no path to a stable product was found, and the other five were off by 0.8 eV on average (about 80%). These checks, and any counts of repeated searches, are from calculations in our DFT code, another code. The quickest 26 of 28 steps that were searched afresh in both codes had the same sort of outcome, though in one a search found only a part of the path. Their r²SCAN+rVV10 barriers and other energies differed by a mean 0.018 eV (under 2%), and by at most 0.05 eV but for two reaction energies (0.13 and 0.28 eV), whose searches probably found different products. The other 2 weren't compared. RPBE has no dispersion term, so can put a state that dispersion binds, as it does a large adsorbed molecule, far too high. The methods' agreement is therefore also counted without it. A value “on a cluster” is a hybrid's on the slab, corrected to the named method on a cluster that is cut from it, and so isn't independent of that hybrid's."], "agreement": {"margin": 0.03, "all methods but CCSD(T) on a cluster and RPBE and ωB97M-V on a cluster": {"on_each_pair's_order": {"agree": 1, "disagree": 0}}, "all methods": {"on_each_pair's_order": {"agree": 1, "disagree": 0}}, "HSE06-D3(BJ) against r²SCAN+rVV10": {"on_each_pair's_order": {"agree": 1, "disagree": 0}, "mean_difference": 0.115, "mean_absolute_difference_as_percent_of_the_mean_size": 7.8}, "rev-vdW-DF2 against r²SCAN+rVV10": {"on_each_pair's_order": {"agree": 1, "disagree": 0}, "mean_difference": -0.01, "mean_absolute_difference_as_percent_of_the_mean_size": 2.0}, "CCSD(T) on a cluster against r²SCAN+rVV10": {"on_each_pair's_order": {"agree": 1, "disagree": 0}, "mean_difference": 0.23, "mean_absolute_difference_as_percent_of_the_mean_size": 15.6}, "RPBE against r²SCAN+rVV10": {"on_each_pair's_order": {"agree": 1, "disagree": 0}, "mean_difference": 0.215, "mean_absolute_difference_as_percent_of_the_mean_size": 14.6}, "ωB97M-V on a cluster against r²SCAN+rVV10": {"on_each_pair's_order": {"agree": 1, "disagree": 0}, "mean_difference": 0.105, "mean_absolute_difference_as_percent_of_the_mean_size": 7.1}}}, {"quantity": "the largest rise on the whole way from the reactants to the products, any desorption included, in eV", "methods_and_checks": ["Plane-wave PAW DFT on slabs in VASP 6.6.1, with no zero-point terms. A learned potential proposed the structures, r²SCAN+rVV10 converged them, and any other method is a single point on those. Where 17 saddles from the same search were set against experiments, mostly for small molecules on silicon and metals, r²SCAN+rVV10's energy from the gas was off by 0.38 eV on average (70% of their mean size), and too low in 16. Against seven measured activation energies of eliminations from silanes, halodisilanes and germanes in the gas, r²SCAN+rVV10 with zero-point terms was off by 0.18 eV on average (8%), and missed our mark on the changes between like reactions (0.28 eV off, or about 100% of their mean size). On those molecules ωB97M-V (7%) and CCSD(T) (5%) met our marks. The highest step of one atom's removal didn't predict the measured activation energies of eight whole etches of Si and SiO₂, and missed our mark. Three of those, all by halogens or their atoms, had a stage for which no path to a stable product was found, and the other five were off by 0.8 eV on average (about 80%). These checks, and any counts of repeated searches, are from calculations in our DFT code, another code. The quickest 26 of 28 steps that were searched afresh in both codes had the same sort of outcome, though in one a search found only a part of the path. Their r²SCAN+rVV10 barriers and other energies differed by a mean 0.018 eV (under 2%), and by at most 0.05 eV but for two reaction energies (0.13 and 0.28 eV), whose searches probably found different products. The other 2 weren't compared. RPBE has no dispersion term, so can put a state that dispersion binds, as it does a large adsorbed molecule, far too high. The methods' agreement is therefore also counted without it. A value “on a cluster” is a hybrid's on the slab, corrected to the named method on a cluster that is cut from it, and so isn't independent of that hybrid's."], "agreement": {"margin": 0.03, "all methods but CCSD(T) on a cluster and RPBE and ωB97M-V on a cluster": {"on_each_pair's_order": {"agree": 1, "disagree": 0}}, "all methods": {"on_each_pair's_order": {"agree": 1, "disagree": 0}}, "HSE06-D3(BJ) against r²SCAN+rVV10": {"on_each_pair's_order": {"agree": 1, "disagree": 0}, "mean_difference": 0.115, "mean_absolute_difference_as_percent_of_the_mean_size": 7.8}, "rev-vdW-DF2 against r²SCAN+rVV10": {"on_each_pair's_order": {"agree": 1, "disagree": 0}, "mean_difference": -0.01, "mean_absolute_difference_as_percent_of_the_mean_size": 2.0}, "CCSD(T) on a cluster against r²SCAN+rVV10": {"on_each_pair's_order": {"agree": 1, "disagree": 0}, "mean_difference": 0.23, "mean_absolute_difference_as_percent_of_the_mean_size": 15.6}, "RPBE against r²SCAN+rVV10": {"on_each_pair's_order": {"agree": 1, "disagree": 0}, "mean_difference": 0.215, "mean_absolute_difference_as_percent_of_the_mean_size": 14.6}, "ωB97M-V on a cluster against r²SCAN+rVV10": {"on_each_pair's_order": {"agree": 1, "disagree": 0}, "mean_difference": 0.105, "mean_absolute_difference_as_percent_of_the_mean_size": 7.1}}}, {"quantity": "the saddle's energy from the gas, in eV"}, {"quantity": "the adsorption energy, in eV", "methods_and_checks": ["Plane-wave PAW DFT on slabs in VASP 6.6.1, with no zero-point terms. A learned potential proposed the structures, r²SCAN+rVV10 converged them, and any other method is a single point on those. Where 17 saddles from the same search were set against experiments, mostly for small molecules on silicon and metals, r²SCAN+rVV10's energy from the gas was off by 0.38 eV on average (70% of their mean size), and too low in 16. Against seven measured activation energies of eliminations from silanes, halodisilanes and germanes in the gas, r²SCAN+rVV10 with zero-point terms was off by 0.18 eV on average (8%), and missed our mark on the changes between like reactions (0.28 eV off, or about 100% of their mean size). On those molecules ωB97M-V (7%) and CCSD(T) (5%) met our marks. The highest step of one atom's removal didn't predict the measured activation energies of eight whole etches of Si and SiO₂, and missed our mark. Three of those, all by halogens or their atoms, had a stage for which no path to a stable product was found, and the other five were off by 0.8 eV on average (about 80%). These checks, and any counts of repeated searches, are from calculations in our DFT code, another code. The quickest 26 of 28 steps that were searched afresh in both codes had the same sort of outcome, though in one a search found only a part of the path. Their r²SCAN+rVV10 barriers and other energies differed by a mean 0.018 eV (under 2%), and by at most 0.05 eV but for two reaction energies (0.13 and 0.28 eV), whose searches probably found different products. The other 2 weren't compared. RPBE has no dispersion term, so can put a state that dispersion binds, as it does a large adsorbed molecule, far too high. The methods' agreement is therefore also counted without it. A value “on a cluster” is a hybrid's on the slab, corrected to the named method on a cluster that is cut from it, and so isn't independent of that hybrid's."], "agreement": {"margin": 0.03, "all methods but CCSD(T) on a cluster and RPBE and ωB97M-V on a cluster": {"on_each_pair's_order": {"agree": 1, "disagree": 0}}, "all methods": {"on_each_pair's_order": {"agree": 1, "disagree": 0}}, "HSE06-D3(BJ) against r²SCAN+rVV10": {"on_each_pair's_order": {"agree": 1, "disagree": 0}, "mean_difference": 0.065, "mean_absolute_difference_as_percent_of_the_mean_size": 8.7}, "rev-vdW-DF2 against r²SCAN+rVV10": {"on_each_pair's_order": {"agree": 1, "disagree": 0}, "mean_difference": 0.05, "mean_absolute_difference_as_percent_of_the_mean_size": 6.7}, "CCSD(T) on a cluster against r²SCAN+rVV10": {"on_each_pair's_order": {"agree": 1, "disagree": 0}, "mean_difference": 0.075, "mean_absolute_difference_as_percent_of_the_mean_size": 10.1}, "RPBE against r²SCAN+rVV10": {"on_each_pair's_order": {"agree": 1, "disagree": 0}, "mean_difference": 0.385, "mean_absolute_difference_as_percent_of_the_mean_size": 51.7}, "ωB97M-V on a cluster against r²SCAN+rVV10": {"on_each_pair's_order": {"agree": 1, "disagree": 0}, "mean_difference": 0.065, "mean_absolute_difference_as_percent_of_the_mean_size": 8.7}}}, {"quantity": "the reaction energy, in eV", "methods_and_checks": ["Plane-wave PAW DFT on slabs in VASP 6.6.1, with no zero-point terms. A learned potential proposed the structures, r²SCAN+rVV10 converged them, and any other method is a single point on those. Where 17 saddles from the same search were set against experiments, mostly for small molecules on silicon and metals, r²SCAN+rVV10's energy from the gas was off by 0.38 eV on average (70% of their mean size), and too low in 16. Against seven measured activation energies of eliminations from silanes, halodisilanes and germanes in the gas, r²SCAN+rVV10 with zero-point terms was off by 0.18 eV on average (8%), and missed our mark on the changes between like reactions (0.28 eV off, or about 100% of their mean size). On those molecules ωB97M-V (7%) and CCSD(T) (5%) met our marks. The highest step of one atom's removal didn't predict the measured activation energies of eight whole etches of Si and SiO₂, and missed our mark. Three of those, all by halogens or their atoms, had a stage for which no path to a stable product was found, and the other five were off by 0.8 eV on average (about 80%). These checks, and any counts of repeated searches, are from calculations in our DFT code, another code. The quickest 26 of 28 steps that were searched afresh in both codes had the same sort of outcome, though in one a search found only a part of the path. Their r²SCAN+rVV10 barriers and other energies differed by a mean 0.018 eV (under 2%), and by at most 0.05 eV but for two reaction energies (0.13 and 0.28 eV), whose searches probably found different products. The other 2 weren't compared. RPBE has no dispersion term, so can put a state that dispersion binds, as it does a large adsorbed molecule, far too high. The methods' agreement is therefore also counted without it. A value “on a cluster” is a hybrid's on the slab, corrected to the named method on a cluster that is cut from it, and so isn't independent of that hybrid's."], "agreement": {"margin": 0.03, "all methods but RPBE and CCSD(T) on a cluster and ωB97M-V on a cluster": {"on_each_pair's_order": {"agree": 1, "disagree": 0}}, "all methods": {"on_each_pair's_order": {"agree": 0, "disagree": 1}}, "HSE06-D3(BJ) against r²SCAN+rVV10": {"on_each_pair's_order": {"agree": 1, "disagree": 0}, "mean_difference": 0.065, "mean_absolute_difference_as_percent_of_the_mean_size": 12.3}, "rev-vdW-DF2 against r²SCAN+rVV10": {"on_each_pair's_order": {"agree": 1, "disagree": 0}, "mean_difference": -0.02, "mean_absolute_difference_as_percent_of_the_mean_size": 13.2}, "RPBE against r²SCAN+rVV10": {"on_each_pair's_order": {"agree": 0, "disagree": 1}, "mean_difference": -0.385, "mean_absolute_difference_as_percent_of_the_mean_size": 134.9}}}]}